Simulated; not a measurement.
{"title": "the first reaction of H• near the Ge–Ge back bond of (*Ge)₃GeH, on Ge(111), with one H on each top Ge atom", "sort": "an etchant's first reaction at a bond", "process": "chemical etching, by neutral molecules or atoms in a vacuum, with no ions, light or solvent", "equation": "the surface + H(g) → H (on its neighbour Ge39), with the surface's Ge30–Ge39 parted", "notation": "A star marks an atom that is bound to the rest of the solid, a dot a dangling bond, and (g) one molecule or atom in the gas.", "surface": "Ge(111), with one H on each top Ge atom.", "molecules": ["H, hydrogen atom"], "method": {"slab": "The slab was cut from the bulk crystal, with 3 bilayers and an H-capped back. The lowest bilayer and its H are held. For this record DFT relaxed all but the 27 held atoms of the slab's 72 (Ge₅₄H₁₈), in a periodic cell of 12.00 by 12.00 Å at 120° (1.25 nm²) that is 25 Å high. The cell's sides and the held atoms' places were set beforehand, with our DFT code, another plane-wave PAW code.", "dft": "Plane-wave PAW DFT in VASP 6.6.1, with a cutoff of 500 eV, a 2×2 mesh of k-points shifted from Γ by 0.5 and 0.5 of a step, Gaussian smearing of 0.01 eV and a dipole correction. Each gas is one molecule in a box, at the same cutoff. The PAW datasets are VASP's Ge_GW, Ge_d and H_GW, whose projectors are applied in real space on slabs. Of an element's two, the one with the d shell as valence is for its atoms in the bonds that the search named, those that leave, those bound to N, O or F before the step, and a gas's. Structures were converged on r²SCAN+rVV10's own forces, to 0.03 eV/Å unless a doubt says otherwise, by our optimiser, in which a learned potential only chooses the next point. Each energy is then a single point from a fresh start, with its total moment held at a whole number. Where a closed shell on a slab had orbitals that polarise easily, or a narrow gap, a start with opposed moments was tried too, and a triplet if that won, if the gap was narrow or, in r²SCAN+rVV10, if one atom had filled and empty levels close together. A molecule with a small gap was tried at other total moments. Other methods began from r²SCAN+rVV10's moments, and on a slab kept an open shell's total. The lowest state is given, and that search can miss a lower one. The values in HSE06-D3(BJ), rev-vdW-DF2 and RPBE are such single points on r²SCAN+rVV10's structures, and not those methods' own minima or saddles. RPBE has no dispersion term, so can put a state that dispersion binds, as it does a large adsorbed molecule, far too high. Short launches in RPBE start each run, seed its spins, and print the charges of r²SCAN+rVV10's orbitals, which they then hold still. Their energies and forces, of which VASP can warn, aren't used. HSE06's exact exchange is on VASP's coarser grid (PRECFOCK = Fast), which by an estimate puts about 1% of such cases off by 0.02 to 0.05 eV, or over 10% of a small value.", "search": "Paths were searched with the potential PET-MAD (PET-MAD-S 1.6, learned from r²SCAN without spin), with D3(BJ) added. From 4 choices of reacting atoms it relaxed 80 poses with the bonds half made, tried to climb from 3 of them to saddles, and drove the bonds from 10 other starts, and found 5 paths, repeats included. The choices were of these sorts: at the reacting atom; at its neighbour. One of the lowest paths was then tried in DFT. A lower path, or another reaction altogether, may exist. Any barrier between the gas and the path's start wasn't searched for in DFT. Beside those counts, a second search from 23 new starts, with another learned potential, offered DFT one further path. Paths that begin after some other reaction were refused.", "clusters": "A value “on a cluster” is the slab's in HSE06-D3(BJ), plus the named method's less HSE06-D3(BJ)'s on H19Ge8, which is cut from each structure around the reacting atoms, with H on its 15 cut bonds. A gas is its own cluster. Those runs are PySCF's, all-electron and scalar-relativistic (X2C), with density fitting and no counterpoise correction. The functionals are in x2c-TZVPPall with added diffuse functions, and the VV10 and rVV10 terms are evaluated on densities that were converged without them. Whatever the cluster leaves out, such as most of a molecule's binding by dispersion, stays the hybrid's. As a test of the cut, the change from r²SCAN+rVV10 to HSE06-D3(BJ) in the reaction energy differs by 0.04 eV between cluster and slab, or 5% of that value. In six steps of deposition, ωB97M-V's values on a cluster lay a mean 0.07 eV (6%) from its values on the whole slab in our DFT code, mostly binding more, and 0.19 eV (25%) for one adsorption.", "zero_point_terms": "They are harmonic, from the vibrations of 9 atoms at and around the reacting bonds, with all the others held. DFT's are from central differences of 0.03 Å, which soften the turning of an X–H, so that a free H₂'s or HF's reads up to about 200i cm⁻¹. "}, "known_errors": ["For five abstractions of H from silanes and germane by H or Br atoms in the gas, whose measured activation energies are 0.03 to 0.22 eV, r²SCAN+rVV10 and HSE06-D3(BJ) gave no barrier, and CCSD(T) on r²SCAN+rVV10's paths was 67% too low, so all missed our mark. The highest step of one atom's removal didn't predict the measured activation energies of eight whole etches of Si and SiO₂, and missed our mark. Three of those, all by halogens or their atoms, had a stage for which no path to a stable product was found, and the other five were off by 0.8 eV on average (about 80%). These checks, and any counts of repeated searches, are from calculations in our DFT code, another code. The quickest 26 of 28 steps that were searched afresh in both codes had the same sort of outcome, though in one a search found only a part of the path. Their r²SCAN+rVV10 barriers and other energies differed by a mean 0.018 eV (under 2%), and by at most 0.05 eV but for two reaction energies (0.13 and 0.28 eV), whose searches probably found different products. The other 2 weren't compared.", "In a random 44 steps with a whole barrier, a harder search from another seed moved that by a mean 0.04 eV (3%), and lowered no highest saddle by over 0.05 eV, but in two it found only a barrier 0.3 or 0.5 eV (5 or 48%) higher. Of eight with a partial or stray path, it lowered one by 1.05 eV (75% of those barriers' mean). Of 11 with no barrier, it gave a saddle in one. ", "Energies are electronic ones, extrapolated to no smearing, with no zero-point, thermal or entropy terms and no spin–orbit coupling. They hold for this slab and coverage, and the slab's size wasn't varied for this case.", "Only this bond was searched, so the etchant may react more easily at another. "], "doubts": ["Semilocal DFT spreads an unpaired electron too widely, which usually lowers a radical's barriers, and can remove them.", "Some of these results are doubtful; see the notes after them."], "reacting_bonds": {"mechanism_searched": "A search for the cleavage of just this bond found no path from the whole etchant and surface. So this one asked only for the radical's binding to either of its atoms, and the equation tells what followed. A further try then did find a path for that cleavage, which has a record of its own.", "how_the_search_began": "at its neighbour", "bonds_to_form": ["Ge39–H73"]}, "outcome": "No barrier was found along this path. DFT followed it downhill to the reacted state. It starts 0.10 eV below the reactants apart, with the gas's nearest atom 2.5 Å from one of the surface's.", "values": [{"quantity": "barrier from the path's start to its end", "definition": "No saddle was found, in r²SCAN+rVV10. The other methods didn't test that.", "eV": {"r²SCAN+rVV10": 0.0}}, {"quantity": "reaction energy", "definition": "The energy of the path's end less that of the reactants apart. It's negative where the step releases energy. The product is the minimum in which this path ends, and may not be the lowest.", "eV": {"r²SCAN+rVV10": -0.74, "HSE06-D3(BJ)": -0.61, "rev-vdW-DF2": -0.9, "RPBE": -0.84, "ωB97M-V on a cluster": -0.71}, "agreement": "The slab's 3 methods with dispersion agree on the sign, and span 0.29 eV, or 39% of r²SCAN+rVV10's value. RPBE, without dispersion, has the same sign as r²SCAN+rVV10.", "zero_point_term_to_add_eV": {"r²SCAN+rVV10": 0.19}}], "states": {"about": "All of these are r²SCAN+rVV10's, unless a key names another method. An atom's number is its place in the cell, and a bonded neighbour is any atom within about 1.3 times the sum of the covalent radii, which at a saddle can be a mere contact. Energies count from the surface before the step, with any arriving gas far away. Stiff vibrations are the harmonic ones above 1300 cm⁻¹, of the atoms around the reacting bonds alone. An atom's moment is that within its Voronoi cell. A slab's gap and edges are those of the whole thin slab at its k-points, surface states and underside included, so they aren't the material's own. Those points omit Γ, so they can overstate even the slab's gap, and serve only to compare states. The dipole is the whole cell's, and is positive where its positive end is on top. Bader's charges are left out where their basins were doubtful, and on a slab with covalent bonds between like atoms, where their signs can mislead. Hirshfeld's are on another scale, and are usually several times smaller. ", "in_order": [{"state": "the surface before the step", "is": "a minimum", "stiff_vibrations_per_cm": [2039, 2061, 2065], "bonded_neighbours_Å": {"Ge39": "Ge46 2.44, Ge54 2.44, Ge48 2.44, Ge30 2.44"}, "hirshfeld_charges_e": {"Ge39": 0.0}, "gap_eV": {"r²SCAN+rVV10": 1.49, "HSE06-D3(BJ)": 1.82}, "band_edges_from_the_vacuum_eV": {"r²SCAN+rVV10": {"highest_filled": -4.69, "lowest_empty": -3.21}, "HSE06-D3(BJ)": {"highest_filled": -4.86, "lowest_empty": -3.04}}, "dipole_e_Å": 0.0}, {"state": "the arriving gas", "is": "an atom of H", "bonded_neighbours_Å": {"H73": "none"}, "hirshfeld_charges_e": {"H73": 0.0}, "moments_muB": {"molecule": 1.0, "H73": 1.0}}, {"state": "the path's start", "is": "no minimum, but the point from which DFT's free relaxation began, as the potential's search placed it", "energy_eV": -0.1, "lengths_Å": {"Ge39–H73": 3.25}}, {"state": "the path's end", "is": "a minimum", "energy_eV": -0.74, "lengths_Å": {"Ge39–H73": 1.55}, "stiff_vibrations_per_cm": [2013, 2024, 2041, 2046], "bonded_neighbours_Å": {"Ge39": "H73 1.55, Ge46 2.46, Ge54 2.46, Ge48 2.46", "H73": "Ge39 1.55"}, "hirshfeld_charges_e": {"Ge39": 0.06, "H73": -0.07}, "moments_muB": {"cell": 1.0, "Ge30": 0.58}, "gap_eV": {"r²SCAN+rVV10": 0.48, "HSE06-D3(BJ)": 0.83}, "dipole_e_Å": -0.1, "other_bonds_since_the_reactants": "Ge30–Ge39 parted"}]}, "structures": {"about": "Positions in Å of the reacting groups and the atoms that hold them, with the vacuum along +z. The minima and saddles are r²SCAN+rVV10's. The slab is periodic in its plane, so two bonded atoms may be printed a cell apart.", "the path's start": "Ge30 4.00 4.63 11.61; Ge39 4.01 4.63 14.05; Ge46 4.01 6.94 14.82; Ge48 6.01 3.47 14.83; Ge54 2.01 3.47 14.83; H73 3.97 4.63 17.30", "the path's end": "Ge30 4.00 4.62 11.60; Ge39 4.01 4.62 15.42; Ge46 4.01 7.04 15.01; Ge48 6.11 3.40 15.02; Ge54 1.91 3.41 15.02; H73 4.00 4.62 16.97"}, "notes_on_the_results": {"doubts": ["By the path's end, Ge30–Ge39 parted too. The search didn't ask for that, and the energies include it."]}, "run_times": ["search for the step's paths with the learned potential PET-MAD and D3(BJ), 2 runs (73 atoms): 269 to 2,263 s each on 16 vCPUs (AMD EPYC).", "starts for a second search with the learned potential PET-MAD and D3(BJ), 2 runs (73 atoms): 74 to 122 s each on 8 vCPUs (AMD EPYC).", "searches for saddles and their ends with a learned potential, and not DFT, 2 runs (73 atoms): 8 to 20 s each on one shared H100.", "single points on a second search's paths with the learned potential PET-MAD and D3(BJ), 2 runs (73 atoms): 30 to 55 s each on 4 vCPUs (AMD EPYC, Intel Xeon).", "search for the lowest product with the learned potential PET-MAD and D3(BJ) (73 atoms): 134 s on 16 vCPUs (Intel Xeon).", "single points of a molecule or a capped cluster in HSE06-D3(BJ), ωB97M-V, r²SCAN+rVV10, in a triple-zeta basis, in PySCF, 4 runs (23 to 27 atoms): 204 to 1,130 s each on 16 vCPUs (AMD EPYC, Intel Xeon).", "single points of a molecule or a capped cluster in HSE06-D3(BJ), ωB97M-V, r²SCAN+rVV10, in a triple-zeta basis, in PySCF (1 atoms): 7 s on 8 vCPUs (Intel Xeon).", "search for open lines to the bond with the learned potential PET-MAD and D3(BJ) (73 atoms): 166 s on 16 vCPUs (Intel Xeon).", "first guesses at the step's saddles with the learned potential PET-MAD and D3(BJ) (73 atoms): 85 s on 16 vCPUs (Intel Xeon).", "relaxations with a learned potential, and not DFT (73 atoms): 14 s on one shared H100.", "checks of the proposed structures with the learned potential PET-MAD and D3(BJ) (73 atoms): 22 s on 8 vCPUs (Intel Xeon).", "search for an intact product with the learned potential PET-MAD and D3(BJ) (73 atoms): 348 s on 16 vCPUs (AMD EPYC)."]}